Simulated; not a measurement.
{"formula": "ScP", "space_group": "Fm-3m", "property": "orbital make-up of the electronic states", "method": {"name": "r²SCAN, with Löwdin's projections of the states", "program": "our DFT code", "known_error": "In our tests on 61 crystals, our DFT code and VASP agreed within 0.05 eV on a centre and 1 point on a share nine times in ten, but another choice of orbitals often changes a share by 10 to 60% of itself, and typically moves a centre by 0.1 eV, or by 0.3 for an early metal's d and 0.7 for a metal's p."}, "notes": ["Our DFT code projects the states on free atoms' orbitals, made orthogonal by Löwdin's method, and our own script averages over energy, so counts and shares are approximate.", "A shell's centre is the mean energy of the middle 80% of its filled states, over all its element's atoms, and its marks are the means around their 10% and 90% points. Its count includes its share of the bonds, so a formally empty shell has one too.", "Energies are from the Fermi level, and states are counted down to −17 eV. A shell may have gaps between its marks, so its centre is a mean and needn't be a level. Weight in a distant band can pull a mark far out, and the centre too.", "Densities of states are of both spins, and are converged to about 5%, except beside narrow peaks and in dips. Those at the Fermi level are averaged over about 0.1 eV, so beside a steep edge they take in its tail.", "The rest of the states lies in shells that aren't named, such as most elements' outer s, or in no orbital, as between the atoms. Most metals' empty p shells aren't projected on, so their neighbours' counts and shares take in part of that weight.", "The d shell of Sc is wide enough to take in part of the neighbours' states, so its weight in the filled states and at the Fermi level can be too high."], "values": {"filled_shells": {"Sc 3d": {"electrons_per_atom": 1.8, "centre_eV": null, "lower_mark_eV": null, "upper_mark_eV": -1.2}, "P 3p": {"electrons_per_atom": 4.1, "centre_eV": -2.57, "lower_mark_eV": -4.1, "upper_mark_eV": -1.3}}, "states_at_the_fermi_level_per_eV_per_atom": 0.1, "mean_states_per_eV_per_atom_in_ranges_from_the_fermi_level": {"−1.5 to 0 eV": 0.3, "−0.3 to 0 eV": 0.097, "0 to 0.3 eV": 0.11, "0 to 1.5 eV": 0.23}, "shares_at_the_fermi_level_percent": {"Sc 3d": 57, "P 3p": 39, "the rest": 4}, "states_at_the_fermi_level_per_eV_per_atom_of_its_element": {"Sc 3d": 0.12, "P 3p": 0.08}}, "structure": {"cell": {"a": 5.318}, "sites": [["Sc", "4a", 0, 0, 0], ["P", "4b", 0.5, 0.5, 0.5]], "relaxed_in": "r²SCAN", "starting_structure": "a measured one from the Crystallography Open Database"}, "ground_state": {"method": "r²SCAN", "program": "our DFT code", "energy_above_hull_meV_per_atom": 0, "magnetic_order": "none"}, "notes_on_the_results": {"notes": ["Part of Sc 3d lies far down, among the s bands, which pull its lower mark down to −7.6 eV, and can pull its centre too, which comes out at −2.62 eV, so neither is given as a value.", "Within 1.5 eV of the Fermi level the density of states, per eV and atom and averaged over about 0.1 eV, is highest (0.79) at the lower end of that range. Within 1.5 eV of the Fermi level it is lowest (0.097) at −0.15 eV."]}, "run_times": {"this_property": ["Our DFT code, r²SCAN single point with density of states (2 atoms, 12×12×12 k-mesh, 21×21×21 k-mesh for the density of states): 2 s on 4 vCPUs (AMD EPYC)."]}}